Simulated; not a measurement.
{"formula": "Ca9Y3Co4O24", "space_group": "P1", "property": "refractive index and optical absorption", "method": {"name": "r²SCAN+U by independent particles, moved to HSE06's gap, without excitons, local fields, phonons or spin–orbit coupling", "program": "dft", "known_error": "We have no test on magnets, and in our tests on 54 other crystals with direct gaps over 1.2 eV, it missed the refractive index measured below the gap by 3% on average."}, "notes": ["HSE06 can hold up moments and open a false gap in a compound that is really a metal, as many with one d electron or a mixed valence are.", "The onsets share the error of HSE06's gap. In our tests on 44 magnetic insulators of 3d metals, HSE06 missed the measured gap, mostly an edge of absorption, by 0.7 eV on average, and was usually too wide.", "Coordinates of k are in the reciprocal axes of the conventional cell.", "The remaining notes are on the crystal's structure and ground state.", "In our tests on oxides, the gap in r²SCAN with a U missed measured ones by 0.5 eV on average, and was about as often too wide as too narrow.", "r²SCAN+U can choose the wrong magnetic order, or give one to a crystal that really has none."], "caution": "Some of these results are doubtful; see the notes after them.", "values": {"refractive_index_at_long_wavelengths": 2.6, "electronic_permittivity": 6.77, "refractive_index_at_589_nm": 3.11, "refractive_index_at_589_nm_by_polarisation": {"at 17° from c": 2.71, "at 17° from a": 3.12, "at 21° from b": 3.51}, "birefringence_at_long_wavelengths": 0.475, "birefringence_at_589_nm": 0.801, "abbe_number": null, "onset_of_direct_absorption_at_1_per_μm_eV": 1.54, "onset_above_band_gap_eV": 0.03, "onset_of_direct_absorption_at_10_per_μm_eV": 1.82, "direct_absorption_at_589_nm_per_μm": 27, "efficiency_of_an_ideal_solar_cell_0.5_μm_thick_by_direct_absorption_percent": 30.8}, "structure": {"cell": {"a": 6.311, "b": 8.749, "c": 9.009, "alpha": 90.96, "beta": 88.58, "gamma": 89.56}, "sites": [["Ca", "1a", 0, 0, 0], ["Ca", "1a", 0.0049, 0.5001, 0.5051], ["Ca", "1a", 0.2116, 0.6477, 0.1509], ["Ca", "1a", 0.3588, 0.9661, 0.3291], ["Ca", "1a", 0.3516, 0.4769, 0.8266], ["Ca", "1a", 0.7101, 0.5011, 0.1504], ["Ca", "1a", 0.7157, 1.0006, 0.6496], ["Ca", "1a", 0.8608, 0.1773, 0.3264], ["Ca", "1a", 0.8587, 0.6806, 0.8254], ["Y", "1a", 0.2136, 0.149, 0.646], ["Y", "1a", 0.5066, 0.1494, 0.0011], ["Y", "1a", 0.5056, 0.6478, 0.5037], ["Co", "1a", 0.1053, 0.3252, 0.0693], ["Co", "1a", 0.107, 0.8239, 0.5752], ["Co", "1a", 0.6124, 0.3242, 0.5794], ["Co", "1a", 0.6143, 0.826, 0.0801], ["O", "1a", 0.0304, 0.4946, 0.97], ["O", "1a", 0.044, 1.0009, 0.4693], ["O", "1a", 0.0549, 0.4125, 0.2452], ["O", "1a", 0.0487, 0.9346, 0.7447], ["O", "1a", 0.1718, 0.2146, 0.8994], ["O", "1a", 0.1757, 0.716, 0.4059], ["O", "1a", 0.2014, 0.1454, 0.1764], ["O", "1a", 0.1839, 0.6549, 0.6818], ["O", "1a", 0.3274, 0.3911, 0.5749], ["O", "1a", 0.325, 0.9043, 0.0679], ["O", "1a", 0.3901, 0.8949, 0.5784], ["O", "1a", 0.391, 0.393, 0.068], ["O", "1a", 0.5383, 0.158, 0.4744], ["O", "1a", 0.5259, 0.6679, 0.9749], ["O", "1a", 0.534, 0.2142, 0.7559], ["O", "1a", 0.5382, 0.7201, 0.26], ["O", "1a", 0.6778, 0.4349, 0.4041], ["O", "1a", 0.6785, 0.9341, 0.9033], ["O", "1a", 0.6684, 0.9972, 0.1832], ["O", "1a", 0.667, 0.4961, 0.6852], ["O", "1a", 0.8228, 0.2493, 0.0721], ["O", "1a", 0.822, 0.7522, 0.573], ["O", "1a", 0.8852, 0.7542, 0.0808], ["O", "1a", 0.8951, 0.2577, 0.584]], "relaxed_in": "r²SCAN+U (U = 2.3 eV on Co)", "starting_structure": "a calculated one from the Materials Project"}, "ground_state": {"method": "r²SCAN+U", "program": "dft", "energy_above_hull_meV_per_atom": 136, "magnetic_order": "ferromagnetic", "kind_of_order_is_decided_in_this_method": false}, "notes_on_the_results": {"notes": ["Every transition is moved up by 1.03 eV, which makes the least direct gap 1.53 eV, as in HSE06. That is also its band gap, to within 0.02 eV. The calculated cell is nearly 2 copies of a smaller one, whose bands it folds together, so the least direct gap here may be an indirect gap of that smaller cell.", "The transition across r²SCAN+U's least direct gap, at the zone-boundary point k = (0.5, 0, 0.5) in this cell's folded zone, is weak: its Kane energy 2|p|²/m is 0.01 eV, as a mean over polarisations. No transition at that point up to 3.0 eV higher has a mean Kane energy of 1 eV.", "The polarisations' onsets lie close together: their spread, from where one reaches 1 per μm to where all do, is 0.04 eV.", "Up to 9 eV, the mean ε₂, smoothed by 0.1 eV, has peaks of 7.1 at 2.1 eV, 5.7 at 3.2 eV and 3.3 at 6.3 eV.", "Light of 589 nm lies above the direct gap, so the index there is the real part of a complex one, which we haven't tested and which can change fast with the wavelength. The mean index doesn't rise from 656 nm to 486, where it is 3.41 and 2.46, so it has no Abbe number.", "Sunlight (AM1.5G) offers 28.7 mA/cm² above the band gap of 1.51 eV, of which a film 500 nm thick on a mirror, with no reflection at its front, absorbs 27.6. With only the radiative loss of a perfect absorber with that gap, a film's efficiency would be 30.8%. That is as uncertain as the absorption near the edge.", "The shift exceeds the gap that it corrects, so the strength of the absorption near the edge is uncertain. Where that absorption is strong, the index is uncertain too, even at long wavelengths. In a magnet one shift for all transitions is crude, and those within an ion's own shell, which colour many such crystals, are missing.", "The remaining notes are on the crystal's structure and ground state.", "The magnetic order is undecided, since the lowest states are too close to rank with confidence.", "The gap depends on the order: in r²SCAN+U and on the same k-points, another state, with opposed spins and no net moment, has a gap that is 0.07 eV wider."]}, "run_times": {"this_property": ["HSE06 single point with band energies (40 atoms, 18 k-points, bands at 9 k-points, spin-polarised): 4.1 min on 32 vCPUs (Intel Xeon).", "r²SCAN+U single point with independent-particle optics (40 atoms, 72 k-points, 363 bands, k·p interpolation between the k-points, spin-polarised): 4.0 min on 16 vCPUs (AMD EPYC).", "r²SCAN+U single point with independent-particle optics (40 atoms, 72 k-points, 1 k-point for the optics, 126 empty bands, spin-polarised): 20 min on 16 vCPUs (Intel Xeon).", "Together these used 8.5 vCPU-hours."]}}